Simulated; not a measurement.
{"formula": "Ni2TiAl", "space_group": "Fm-3m", "property": "surface energy and work function", "of": {"face": "(1 0 0)", "terminations": ["2 Ni, with TiAl at 1.46 Å beneath it as cut", "TiAl, with 2 Ni at 1.46 Å beneath it as cut"]}, "method": {"name": "r²SCAN on a slab", "program": "dft", "known_error": "In our r²SCAN tests, work functions were 0.2 eV too low on average and up to 0.7 (37 faces of 16 crystals), and five elements' mean surface energies within 21% of measurement; compounds' are untested."}, "notes": ["The slab has no spin, so any moment that Ni would take up at the face is left out.", "The surface stress is rough: in our test on one face of a metal, it went from 0.8 to 1.9 N/m with the mesh and the thickness.", "The cut breaks 23.4 Ni–Al (2.53 Å), 23.4 Ni–Ti (2.53 Å), 11.7 Ni–Ni (2.92 Å) and 11.7 Ti–Al (2.92 Å) bonds per nm², for the two new faces together.", "The slab's two sides differ, so its energy and stress are their means, and any pair of numbers is in the order of the terminations.", "The slab is bare and stoichiometric. A learned potential (PET-OMat) chose its cut and starting positions, from which r²SCAN relaxed it, with its middle held. A reconstruction may have been missed, and no other thickness was tried."], "values": {"mean_surface_energy_J_per_m2": 2.55, "work_function_eV": [4.59, 4.11], "mean_tensile_surface_stress_averaged_over_directions_N_per_m": 3.0, "outer_atoms_move_out_from_slab_middle_A": [{"Ni": -0.12}, {"Ti": -0.01, "Al": -0.04}]}, "structure": {"cell": {"a": 5.847}, "sites": [["Ni", "8c", 0.25, 0.25, 0.25], ["Ti", "4a", 0, 0, 0], ["Al", "4b", 0.5, 0.5, 0.5]], "relaxed_in": "r²SCAN", "starting_structure": "a calculated one from the Materials Project", "slab": {"atoms": 20, "thickness_A": 14.6, "surface_cell": {"a": 4.13, "b": 4.13, "gamma": 90.0}}}, "ground_state": {"method": "r²SCAN", "program": "dft", "energy_above_hull_meV_per_atom": 0, "magnetic_order": "none"}, "run_times": {"this_property": ["The learned potential PET-OMat, first guess at the structure, which DFT may not use (4 atoms): 7 s on 4 vCPUs (Intel Xeon).", "The learned potential PET-OMat, screening and relaxations of candidate slabs, 3 runs (at most 112 atoms): from 28 s (1 face) to 50 s (7 faces) on 16 vCPUs, summing to 1.8 min.", "r²SCAN relaxation in a fixed cell (28 atoms, 63 k-points, cell with vacuum, 5 steps): 56 s on 4 vCPUs (AMD EPYC 9R45).", "r²SCAN relaxation in a fixed cell, 3 runs (cell with vacuum): from 15 s (20 atoms, 81 k-points, 4 steps) to 1.7 min (40 atoms, 54 k-points, 5 steps) on 16 vCPUs (AMD EPYC), summing to 2.3 min.", "r²SCAN single point, 4 runs: from 25 s (4 atoms, 3,920 k-points) to 3.1 min (28 atoms, 140 k-points, cell with vacuum) on 4 vCPUs, summing to 4.7 min.", "r²SCAN single point, 4 runs: from 17 s (20 atoms, 196 k-points, cell with vacuum) to 2.3 min (40 atoms, 112 k-points, cell with vacuum) on 16 vCPUs (AMD EPYC), summing to 3.5 min.", "Together these used 2.4 vCPU-hours.", "These runs were for 4 cuts of its faces together."]}}